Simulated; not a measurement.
{"series": "AlN with n Y on cation sites, in a cell of 48 formula units, with the dopants in quasi-random arrangement 4, stress-free", "what_changes": "the number n", "about": "These values are gathered from the members' own records, and the series may have further members that aren't given here. A pair of members is compared in the methods that have both. The methods disagree on it if two put it in opposite orders, each by more than any stated margin, and it's otherwise too close to tell if one is within that margin. Signs are counted likewise. A percentage is null where the mean size is within the margin. Agreement between methods doesn't show that they're right.", "quantities": [{"quantity": "the rock salt phase's energy over the wurtzite phase's, in meV per formula unit", "methods_and_checks": ["DFT, from structures that the learned potential PET-MAD proposed. Each semilocal functional has its own relaxations, and any other method is a single point on those of r²SCAN+rVV10. Rock salt's cations are always quasi-random. The nearest checks against measurements follow, for r²SCAN+rVV10. The dopant's share past which rock salt is lower than wurtzite, against where it first appears in films: 33% off on 4 values (mark 25%). This missed our marks. It's 49% against 35 to 40% in AlScN, 37% against 58% in ZnMgO, and 19% against 30% in AlCrN."], "members": [{"member": "n = 0 (Al48N48)", "r²SCAN+rVV10": 300.9, "r²SCAN": 342.2, "PBEsol": 208.7, "LDA": 194.0, "HSE06": 290.4, "RPA@r²SCAN": 313.4}, {"member": "n = 4 (Al44Y4N48)", "r²SCAN+rVV10": 335.2, "r²SCAN": 376.7, "PBEsol": 236.0, "LDA": 226.4, "HSE06": 326.8}, {"member": "n = 8 (Al40Y8N48)", "r²SCAN+rVV10": 346.2, "r²SCAN": 386.9, "PBEsol": 247.3, "LDA": 240.3, "HSE06": 342.3}, {"member": "n = 12 (Al36Y12N48)", "r²SCAN+rVV10": 339.5, "r²SCAN": 376.4, "PBEsol": 249.2, "LDA": 243.0, "HSE06": 341.2}], "agreement": {"margin": 2.0, "all methods": {"on_each_member's_sign": {"agree": 4, "disagree": 0}, "on_each_pair's_order": {"agree": 4, "disagree": 1, "too_close_to_tell": 1}}, "r²SCAN against r²SCAN+rVV10": {"on_each_member's_sign": {"agree": 4, "disagree": 0}, "on_each_pair's_order": {"agree": 5, "disagree": 0, "too_close_to_tell": 1}, "mean_difference": 40.1, "mean_absolute_difference_as_percent_of_the_mean_size": 12.1, "mean_absolute_difference_in_changes_between_members_as_percent_of_their_mean_size": 10.3}, "PBEsol against r²SCAN+rVV10": {"on_each_member's_sign": {"agree": 4, "disagree": 0}, "on_each_pair's_order": {"agree": 5, "disagree": 0, "too_close_to_tell": 1}, "mean_difference": -95.1, "mean_absolute_difference_as_percent_of_the_mean_size": 28.8, "mean_absolute_difference_in_changes_between_members_as_percent_of_their_mean_size": 23.8}, "LDA against r²SCAN+rVV10": {"on_each_member's_sign": {"agree": 4, "disagree": 0}, "on_each_pair's_order": {"agree": 5, "disagree": 1}, "mean_difference": -105.0, "mean_absolute_difference_as_percent_of_the_mean_size": 31.6, "mean_absolute_difference_in_changes_between_members_as_percent_of_their_mean_size": 27.0}, "HSE06 against r²SCAN+rVV10": {"on_each_member's_sign": {"agree": 4, "disagree": 0}, "on_each_pair's_order": {"agree": 5, "disagree": 0, "too_close_to_tell": 1}, "mean_difference": -5.27, "mean_absolute_difference_as_percent_of_the_mean_size": 1.9, "mean_absolute_difference_in_changes_between_members_as_percent_of_their_mean_size": 29.3}}}, {"quantity": "the wurtzite phase's gap, in eV", "methods_and_checks": ["DFT, from structures that the learned potential PET-MAD proposed. Each semilocal functional has its own relaxations, and any other method is a single point on those of r²SCAN+rVV10. The gap counts a defect's level. The nearest checks against measurements follow. The HSE06 gap, against AlScN, AlBN, AlYN and ZnMgO films: 12% off on 13 values (mark 10%); the changes are 39% off; 7 of 8 go the right way. This missed our marks."], "members": [{"member": "n = 0 (Al48N48)", "r²SCAN+rVV10": 4.89, "r²SCAN": 4.9, "PBEsol": 4.11, "LDA": 4.42, "HSE06": 5.63, "G₀W₀@r²SCAN": 6.42}, {"member": "n = 4 (Al44Y4N48)", "r²SCAN+rVV10": 4.33, "r²SCAN": 4.35, "PBEsol": 3.65, "LDA": 3.88, "HSE06": 5.11}, {"member": "n = 8 (Al40Y8N48)", "r²SCAN+rVV10": 3.85, "r²SCAN": 3.88, "PBEsol": 3.23, "LDA": 3.41, "HSE06": 4.61}, {"member": "n = 12 (Al36Y12N48)", "r²SCAN+rVV10": 3.35, "r²SCAN": 3.4, "PBEsol": 2.92, "LDA": 2.87, "HSE06": 4.16}], "agreement": {"margin": 0.03, "all methods": {"on_each_member's_sign": {"agree": 4, "disagree": 0}, "on_each_pair's_order": {"agree": 6, "disagree": 0}}, "r²SCAN against r²SCAN+rVV10": {"on_each_member's_sign": {"agree": 4, "disagree": 0}, "on_each_pair's_order": {"agree": 6, "disagree": 0}, "mean_difference": 0.0275, "mean_absolute_difference_as_percent_of_the_mean_size": 0.7, "mean_absolute_difference_in_changes_between_members_as_percent_of_their_mean_size": 2.5}, "PBEsol against r²SCAN+rVV10": {"on_each_member's_sign": {"agree": 4, "disagree": 0}, "on_each_pair's_order": {"agree": 6, "disagree": 0}, "mean_difference": -0.627, "mean_absolute_difference_as_percent_of_the_mean_size": 15.3, "mean_absolute_difference_in_changes_between_members_as_percent_of_their_mean_size": 21.8}, "LDA against r²SCAN+rVV10": {"on_each_member's_sign": {"agree": 4, "disagree": 0}, "on_each_pair's_order": {"agree": 6, "disagree": 0}, "mean_difference": -0.46, "mean_absolute_difference_as_percent_of_the_mean_size": 11.2, "mean_absolute_difference_in_changes_between_members_as_percent_of_their_mean_size": 2.7}, "HSE06 against r²SCAN+rVV10": {"on_each_member's_sign": {"agree": 4, "disagree": 0}, "on_each_pair's_order": {"agree": 6, "disagree": 0}, "mean_difference": 0.773, "mean_absolute_difference_as_percent_of_the_mean_size": 18.8, "mean_absolute_difference_in_changes_between_members_as_percent_of_their_mean_size": 4.5}}}, {"quantity": "the barrier to uniform reversal by the layered hexagonal structure, in meV per formula unit", "methods_and_checks": ["DFT, from structures that the learned potential PET-MAD proposed. Each semilocal functional has its own relaxations, and any other method is a single point on those of r²SCAN+rVV10. A barrier is its top over the starting state, so it leaves out the larger climb from any lower structure on the way. Barriers have no measured values. The nearest checks against measurements follow, for r²SCAN+rVV10. The steepest slope of a uniform reversal's energy against its polarisation, in stress-free cells, against alloy films' coercive fields: 4.0 times as large on 9 values (mark 50%). This missed our marks. In clamped AlScN it's 6 times. Films switch by nuclei and moving walls. That slope's relative changes, against those of coercive fields: the changes are 39% off; 12 of 14 go the right way. This met our marks."], "members": [{"member": "n = 0 (Al48N48)", "r²SCAN+rVV10": 226.2, "r²SCAN": 234.8, "PBEsol": 194.5, "LDA": 194.1, "HSE06": 223.6, "RPA@r²SCAN": 243.0}, {"member": "n = 4 (Al44Y4N48)", "r²SCAN+rVV10": 218.7, "r²SCAN": 228.2, "PBEsol": 181.2, "LDA": 180.7, "HSE06": 214.1}, {"member": "n = 8 (Al40Y8N48)", "r²SCAN+rVV10": 200.5, "r²SCAN": 209.4, "PBEsol": 158.5, "LDA": 157.3, "HSE06": 195.2}, {"member": "n = 12 (Al36Y12N48)", "r²SCAN+rVV10": 224.3, "r²SCAN": 232.0, "PBEsol": 180.9, "LDA": 182.6, "HSE06": 217.0}], "agreement": {"margin": 2.0, "all methods": {"on_each_member's_sign": {"agree": 4, "disagree": 0}, "on_each_pair's_order": {"agree": 4, "disagree": 0, "too_close_to_tell": 2}}, "r²SCAN against r²SCAN+rVV10": {"on_each_member's_sign": {"agree": 4, "disagree": 0}, "on_each_pair's_order": {"agree": 5, "disagree": 0, "too_close_to_tell": 1}, "mean_difference": 8.68, "mean_absolute_difference_as_percent_of_the_mean_size": 4.0, "mean_absolute_difference_in_changes_between_members_as_percent_of_their_mean_size": 6.9}, "PBEsol against r²SCAN+rVV10": {"on_each_member's_sign": {"agree": 4, "disagree": 0}, "on_each_pair's_order": {"agree": 4, "disagree": 0, "too_close_to_tell": 2}, "mean_difference": -38.6, "mean_absolute_difference_as_percent_of_the_mean_size": 17.8, "mean_absolute_difference_in_changes_between_members_as_percent_of_their_mean_size": 47.9}, "LDA against r²SCAN+rVV10": {"on_each_member's_sign": {"agree": 4, "disagree": 0}, "on_each_pair's_order": {"agree": 4, "disagree": 0, "too_close_to_tell": 2}, "mean_difference": -38.8, "mean_absolute_difference_as_percent_of_the_mean_size": 17.8, "mean_absolute_difference_in_changes_between_members_as_percent_of_their_mean_size": 44.7}, "HSE06 against r²SCAN+rVV10": {"on_each_member's_sign": {"agree": 4, "disagree": 0}, "on_each_pair's_order": {"agree": 5, "disagree": 0, "too_close_to_tell": 1}, "mean_difference": -4.95, "mean_absolute_difference_as_percent_of_the_mean_size": 2.3, "mean_absolute_difference_in_changes_between_members_as_percent_of_their_mean_size": 17.9}}}, {"quantity": "the barrier on the lowest free path found, in meV per formula unit", "methods_and_checks": ["DFT, from structures that the learned potential PET-MAD proposed. Each semilocal functional has its own relaxations, and any other method is a single point on those of r²SCAN+rVV10. A barrier is its top over the starting state, so it leaves out the larger climb from any lower structure on the way. On a free path the rows of atoms needn't reverse in step, so its barrier depends on the cell's size. The main method is r²SCAN+rVV10. The other methods have only the saddle that is highest in the main one. Barriers have no measured values. The nearest checks against measurements follow, for r²SCAN+rVV10. The steepest slope of a uniform reversal's energy against its polarisation, in stress-free cells, against alloy films' coercive fields: 4.0 times as large on 9 values (mark 50%). This missed our marks. In clamped AlScN it's 6 times. Films switch by nuclei and moving walls. That slope's relative changes, against those of coercive fields: the changes are 39% off; 12 of 14 go the right way. This met our marks."], "members": [{"member": "n = 0 (Al48N48)", "r²SCAN+rVV10": 95.0, "r²SCAN": 91.4, "PBEsol": 92.5, "LDA": 96.0, "HSE06": 92.0}, {"member": "n = 4 (Al44Y4N48)", "r²SCAN+rVV10": 67.3, "r²SCAN": 64.3, "PBEsol": 66.3, "LDA": 69.0, "HSE06": 64.1}, {"member": "n = 8 (Al40Y8N48)", "r²SCAN+rVV10": 56.0, "r²SCAN": 53.0, "PBEsol": 55.4, "LDA": 57.8, "HSE06": 52.7}, {"member": "n = 12 (Al36Y12N48)", "r²SCAN+rVV10": 48.9, "r²SCAN": 46.0, "PBEsol": 47.8, "LDA": 50.4, "HSE06": 44.4}], "agreement": {"margin": 2.0, "all methods": {"on_each_member's_sign": {"agree": 4, "disagree": 0}, "on_each_pair's_order": {"agree": 6, "disagree": 0}}, "r²SCAN against r²SCAN+rVV10": {"on_each_member's_sign": {"agree": 4, "disagree": 0}, "on_each_pair's_order": {"agree": 6, "disagree": 0}, "mean_difference": -3.12, "mean_absolute_difference_as_percent_of_the_mean_size": 4.7, "mean_absolute_difference_in_changes_between_members_as_percent_of_their_mean_size": 1.4}, "PBEsol against r²SCAN+rVV10": {"on_each_member's_sign": {"agree": 4, "disagree": 0}, "on_each_pair's_order": {"agree": 6, "disagree": 0}, "mean_difference": -1.3, "mean_absolute_difference_as_percent_of_the_mean_size": 1.9, "mean_absolute_difference_in_changes_between_members_as_percent_of_their_mean_size": 3.9}, "LDA against r²SCAN+rVV10": {"on_each_member's_sign": {"agree": 4, "disagree": 0}, "on_each_pair's_order": {"agree": 6, "disagree": 0}, "mean_difference": 1.5, "mean_absolute_difference_as_percent_of_the_mean_size": 2.2, "mean_absolute_difference_in_changes_between_members_as_percent_of_their_mean_size": 1.7}, "HSE06 against r²SCAN+rVV10": {"on_each_member's_sign": {"agree": 4, "disagree": 0}, "on_each_pair's_order": {"agree": 6, "disagree": 0}, "mean_difference": -3.5, "mean_absolute_difference_as_percent_of_the_mean_size": 5.2, "mean_absolute_difference_in_changes_between_members_as_percent_of_their_mean_size": 3.1}}}, {"quantity": "the polarisation that reverses by the layered hexagonal structure, in μC/cm²", "methods_and_checks": ["DFT, from structures that the learned potential PET-MAD proposed. Each semilocal functional has its own relaxations, and any other method is a single point on those of r²SCAN+rVV10. The nearest checks against measurements follow, for r²SCAN+rVV10. The polarisation, against the remanent one of AlScN, AlBN, AlYN, AlGdN, GaScN and ZnMgO films: 7% off on 15 values (mark 10%); the changes are 37% off; 6 of 6 go the right way. This met our marks."], "members": [{"member": "n = 0 (Al48N48)", "r²SCAN+rVV10": 135.0, "r²SCAN": 134.7, "PBEsol": 133.8, "LDA": 136.0}, {"member": "n = 4 (Al44Y4N48)", "r²SCAN+rVV10": 127.6, "r²SCAN": 127.4, "PBEsol": 126.5, "LDA": 128.4}, {"member": "n = 8 (Al40Y8N48)", "r²SCAN+rVV10": 118.9, "r²SCAN": 118.8, "PBEsol": 117.7, "LDA": 119.3}, {"member": "n = 12 (Al36Y12N48)", "r²SCAN+rVV10": 112.0, "r²SCAN": 112.0, "PBEsol": 110.8, "LDA": 112.3}], "agreement": {"margin": 0.3, "all methods": {"on_each_member's_sign": {"agree": 4, "disagree": 0}, "on_each_pair's_order": {"agree": 6, "disagree": 0}}, "r²SCAN against r²SCAN+rVV10": {"on_each_member's_sign": {"agree": 4, "disagree": 0}, "on_each_pair's_order": {"agree": 6, "disagree": 0}, "mean_difference": -0.15, "mean_absolute_difference_as_percent_of_the_mean_size": 0.1, "mean_absolute_difference_in_changes_between_members_as_percent_of_their_mean_size": 1.3}, "PBEsol against r²SCAN+rVV10": {"on_each_member's_sign": {"agree": 4, "disagree": 0}, "on_each_pair's_order": {"agree": 6, "disagree": 0}, "mean_difference": -1.17, "mean_absolute_difference_as_percent_of_the_mean_size": 1.0, "mean_absolute_difference_in_changes_between_members_as_percent_of_their_mean_size": 0.4}, "LDA against r²SCAN+rVV10": {"on_each_member's_sign": {"agree": 4, "disagree": 0}, "on_each_pair's_order": {"agree": 6, "disagree": 0}, "mean_difference": 0.625, "mean_absolute_difference_as_percent_of_the_mean_size": 0.5, "mean_absolute_difference_in_changes_between_members_as_percent_of_their_mean_size": 3.2}}}]}